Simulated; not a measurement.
{"formula": "TlSb5S8", "space_group": "Pc", "property": "band gap", "method": {"name": "HSE06, without phonons or spin–orbit coupling, but for the values that name the coupling", "program": "dft", "known_error": "In our tests on 150 semiconductors to which it gave 1 to 4 eV, HSE06 missed the measured gap by 0.3 eV on average, and was up to about 1 eV too narrow in ionic ones."}, "notes": ["HSE06's band edges were sought on its k-mesh, at points where the ground state's bands lie at or near their edges, and where its own levels pointed to a narrower gap. So a place that symmetry doesn't fix is usually taken from those bands, and is only rough.", "The change that spin–orbit coupling makes to the gap is from HSE06 made self-consistent with it.", "In our tests on 16 gaps under 4 eV, HSE06 with the coupling was 0.2 eV narrower than measured on average, and it can be 1 eV narrower in an ionic crystal.", "Coordinates of k are in the reciprocal axes of the conventional cell."], "structure": {"cell": {"a": 8.149, "b": 19.4, "c": 12.056, "beta": 131.02}, "sites": [["Tl", "2a", 0, 0.0531, 0], ["Tl", "2a", 0.0728, 0.4443, 0.2708], ["Sb", "2a", 0.0457, 0.1288, 0.7315], ["Sb", "2a", 0.2502, 0.2629, 0.2508], ["Sb", "2a", 0.2727, 0.2273, 0.5576], ["Sb", "2a", 0.4415, 0.3708, 0.0555], ["Sb", "2a", 0.478, 0.0445, 0.4639], ["Sb", "2a", 0.4976, 0.4563, 0.7179], ["Sb", "2a", 0.6686, 0.1509, 0.2942], ["Sb", "2a", 0.6708, 0.2135, 0.998], ["Sb", "2a", 0.867, 0.2878, 0.8101], ["Sb", "2a", 0.9052, 0.3518, 0.5303], ["S", "2a", 0.0287, 0.1596, 0.211], ["S", "2a", 0.0552, 0.4016, 0.8526], ["S", "2a", 0.0706, 0.1104, 0.5408], ["S", "2a", 0.0919, 0.4608, 0.5533], ["S", "2a", 0.2408, 0.2778, 0.7293], ["S", "2a", 0.2922, 0.2262, 0.079], ["S", "2a", 0.4089, 0.0833, 0.9522], ["S", "2a", 0.4684, 0.4032, 0.2624], ["S", "2a", 0.5088, 0.0347, 0.2765], ["S", "2a", 0.5067, 0.3422, 0.6004], ["S", "2a", 0.547, 0.4936, 0.0523], ["S", "2a", 0.6188, 0.1968, 0.461], ["S", "2a", 0.6456, 0.1659, 0.8009], ["S", "2a", 0.8491, 0.323, 1.0017], ["S", "2a", 0.8614, 0.0151, 0.6803], ["S", "2a", 0.9048, 0.2928, 0.3499]], "relaxed_in": "r²SCAN+rVV10", "starting_structure": "a measured one from the Crystallography Open Database"}, "values": {"band_gap_eV": 2.15, "gap_type": "indirect", "valence_top_at": "near k = (0.33, 0, −0.67)", "conduction_bottom_at": "near k = (0.33, 0.5, 0)", "least_direct_gap_eV": 2.19, "least_direct_gap_at": "near k = (0.33, 0.5, 0)", "band_gap_with_spin_orbit_eV": 2.07, "gap_type_with_spin_orbit": "indirect, but nearly direct", "least_direct_gap_with_spin_orbit_eV": 2.1}, "ground_state": {"method": "r²SCAN+rVV10", "program": "dft", "energy_above_hull_meV_per_atom": 0, "band_gap_eV": 1.75, "band_gap_with_spin_orbit_eV": 1.67, "magnetic_order": "none"}, "notes_on_the_results": {"notes": ["At their nearest, the two edges' k-points lie 0.28 Å⁻¹ apart."]}, "run_times": {"this_property": ["HSE06 single point with band energies, 2 runs (56 atoms, 4 k-points): 2.6 min (bands at 3 k-points) and 6.1 min (bands at 9 k-points) on 32 vCPUs (Intel Xeon).", "HSE06+SOC single point with band energies (56 atoms, 4 k-points, bands at 3 k-points): 29 min on 32 vCPUs (Intel Xeon).", "Together these used 20 vCPU-hours."]}}